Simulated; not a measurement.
{"formula": "Ag3Sn", "space_group": "I4/mmm", "property": "surface energy and work function", "of": {"face": "(1 0 1)", "termination": "half a plane of Ag, with Ag at 0.95 Å and Sn at 1.89 Å beneath it as cut"}, "method": {"name": "r²SCAN on a slab", "program": "dft", "known_error": "In our r²SCAN tests, work functions were 0.2 eV too low on average and up to 0.7 (37 faces of 16 crystals), and five elements' mean surface energies within 21% of measurement; compounds' are untested."}, "notes": ["The surface stress is rough: in our test on one face of a metal, it went from 0.8 to 1.9 N/m with the mesh and the thickness.", "The cut leaves half of one plane on each side, and a face that ends in a whole plane can have very different values.", "The cut breaks 30.1 Ag–Ag (2.98 to 3.00 Å) and 20.1 Ag–Sn (2.98 to 3.00 Å) bonds per nm², for the two new faces together.", "The slab is bare and stoichiometric. A learned potential (PET-OMat) chose its cut and starting positions, from which r²SCAN relaxed it. A reconstruction may have been missed, and no other thickness was tried.", "The values leave out spin–orbit coupling.", "The remaining notes are on the crystal's structure and ground state.", "r²SCAN puts grey tin, the reference for Sn, about 0.1 eV per atom too far below white tin, the metal (against the real difference in Mehl et al., arXiv:2010.07168). So a metal's formation energy can be about 0.1 eV too high for each Sn atom, as our fit to measured intermetallics also finds, with a wide scatter. That changes its energy above the hull only where elemental Sn is a competing phase."], "caution": "The crystal's structure or ground state is in some doubt; see the notes after the results.", "structure": {"cell": {"a": 4.24, "c": 8.396}, "sites": [["Ag", "2a", 0, 0, 0], ["Ag", "4d", 0, 0.5, 0.25], ["Sn", "2b", 0, 0, 0.5]], "relaxed_in": "r²SCAN", "starting_structure": "a calculated one from the Alexandria database", "slab": {"atoms": 32, "thickness_A": 15.1, "surface_cell": {"a": 5.16, "b": 7.91, "gamma": 102.2}}}, "values": {"surface_energy_J_per_m2": 0.79, "work_function_eV": 4.26, "tensile_surface_stress_averaged_over_directions_N_per_m": 0.5, "outer_atoms_move_out_from_slab_middle_A": {"Ag": -0.46}}, "ground_state": {"method": "r²SCAN", "program": "dft", "energy_above_hull_meV_per_atom": 42, "magnetic_order": "none"}, "notes_on_the_results": {"notes": ["Another cut of this face gives 0.83 J/m², as the mean of its two sides.", "Another cut of this face gives 0.81 J/m².", "The remaining notes are on the crystal's structure and ground state.", "Another structure of this formula, one built by analogy in space group Cmcm, lies 23 meV per atom below the crystal.", "Another structure of this formula, a measured one (COD 9011118) in space group Pmmn, lies 21 meV per atom below the crystal."]}, "run_times": {"this_property": ["The learned potential PET-OMat, first guess at the structure, which DFT may not use (4 atoms): 15 s on 4 vCPUs (Intel Xeon).", "The learned potential PET-OMat, screening and relaxations of candidate slabs, 3 runs (at most 112 atoms): from 24 s (1 face) to 1.8 min (13 faces) on 16 vCPUs, summing to 2.7 min.", "r²SCAN relaxation in a fixed cell, 6 runs (cell with vacuum): from 22 s (16 atoms, 81 k-points, 4 steps) to 2.8 min (32 atoms, 35 k-points, 4 steps) on 16 vCPUs, summing to 5.8 min.", "r²SCAN single point, 7 runs: from 25 s (16 atoms, 169 k-points, cell with vacuum) to 2.0 min (24 atoms, 110 k-points, cell with vacuum) on 16 vCPUs, summing to 6.9 min.", "r²SCAN single point, 4 runs: from 52 s (4 atoms, 2,704 k-points) to 1.7 min (16 atoms, 169 k-points, cell with vacuum) on 4 vCPUs (Intel Xeon), summing to 5.5 min.", "Together these used 4.5 vCPU-hours.", "These runs were for 6 cuts of its faces together."]}}